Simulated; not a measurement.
{"material": "amorphous SiO₂/largely crystalline HfO₂ with an oxide layer of 50% Gd and 50% Sm", "family": "dipole layers between amorphous silica and largely crystalline hafnia", "design": {"dopant": "Sm", "codopant": "Gd", "share": 50}, "added_cations_1e14_per_cm2": {"Gd": 3.63, "Sm": 3.63}, "method": "Learned potentials made this structure. NEP89 quenched the two films, and PET-MAD relaxed them, and then, with every mass set to 25 u, melted the middle of the stack at 5000 K, held it at 3200 K for 4.5 ps, cooled it to 1400 K in 9 ps and then to 100 K, and relaxed it. r²SCAN in VASP at 420 eV (PAW, Γ point, dipole correction) then relaxed it for up to 12 steps, towards 0.12 eV/Å. Atoms tagged 0 stayed where the potentials put them, and those tagged 2 moved as one body. A threshold shift is the vacuum step of a blank, which is the same stack with a layer of HfO₂, less this stack's. The learned potential is poor for open 4f shells, so it melted Y in place of Gd, and only the DFT relaxation tells the two apart. There Gd is trivalent, with its 4f electrons held in the core, so their levels are left out of the gap. The learned potential is poor for open 4f shells, so it melted Y in place of Sm, and only the DFT relaxation tells the two apart. There Sm is trivalent, with its 4f electrons held in the core, so their levels are left out of the gap. Our DFT code has no PAW file of Eu, Gd or Yb with 4f in the core, so VASP calculated these cells. The undoped ones are our DFT code's.", "check_against_measurements": "This method missed its check: for six elements, differences between mean shifts were 0.32 V off, where 0.25 was allowed and predicting no change gives 0.44. That supports a large change's direction, and not its size. The other quantities are unchecked. Measured with Gd alone, in other stacks: about −0.35 V from a cap of unknown dose, though +0.11 V without the gate's silicon overlayer (Caraveo-Frescas et al., Applied Physics Letters, 2012). No measured shift was compared for Sm.", "limits": "There is no silicon channel, gate metal or fixed charge, and the layer was put at the interface by hand. The potentials have no explicit long-range electrostatics. PET-MAD's energies favour large dipoles more than r²SCAN's do, so it probably exaggerates differences between layers. The slab's free faces can set its gap. The melt's height is fixed by an assumed volume for each oxide, which the added thickness mostly repeats.", "note": "This is one small glass. Its step scatters from glass to glass by 0.6 to 1.2 V, depending on the layer, so only the mean of many is a prediction. A state's shares are of its weight inside VASP's PAW spheres, and another division would give other shares.", "caution": "Some of these results are doubtful; see the notes after them.", "zero_of_the_shifts": "The blank only adds HfO₂ to HfO₂, which should shift nothing, yet its vacuum step lies 0.26 ± 0.05 V from that of the stack with no layer, for an unknown cause. So the zero of these shifts is unsure by about that much, and those from the blank were mostly more negative than the measured ones.", "threshold_shift_of_all_cells_V": {"mean": -0.564, "standard_error": 0.083, "cells": 127, "mean_from_the_stack_with_no_layer": -0.296}, "r2SCAN": {"vacuum_step_hafnia_less_silica_eV": -1.205, "slab_gap_eV": 4.279, "highest_filled_state_shares": {"O": 0.94, "Si": 0.0, "Hf": 0.06, "Sm": 0.0, "Gd": 0.0}, "lowest_empty_state_shares": {"O": 0.14, "Si": 0.0, "Hf": 0.85, "Sm": 0.0, "Gd": 0.0}, "threshold_shift_V": -0.44, "largest_force_left_eV_per_angstrom": 0.35, "dopants": {"Gd": {"effective_coordination_number": 5.62, "oxygen_bond_angstrom": 2.312, "share_of_its_oxygens_on_Si": 0.42, "share_of_its_oxygens_on_Hf": 0.53}, "Sm": {"effective_coordination_number": 5.6, "oxygen_bond_angstrom": 2.353, "share_of_its_oxygens_on_Si": 0.39, "share_of_its_oxygens_on_Hf": 0.57}}, "Si_O_Si_bridges": 43, "oxygens_on_one_Si": 11, "O_O_bonds": 0}, "structure_from_the_learned_potentials": {"cell_angstrom": [10.5, 10.5, 29.0], "elements": "O O O O O O Si Si Si O O O Si O Si Si Si Si O O O O O Si O O O Si O O Si O O O Si O O O Si O O Si O O O O O Si Si O Si O O O O O Si O O Si O Si O Si Si Si O O Si O O O O Hf Hf O Hf Hf O O Hf O O O Hf O O O O O O O Hf O Hf O O O O O Hf Hf O O O Hf Hf Hf O Hf O Hf O O O Hf O Hf O O O O O Hf O O O O O Hf O O Hf O Hf O O O Hf O O Hf Hf O O O O O Sm O Gd Gd Gd O O O Sm O O Sm Gd O O Sm", "tags": "11001100000011010001100001110101101101101100000100001011100001010101011112222112122221212122212121222122211211112112121221211112221211111111221211111111111111111111", "positions_angstrom": [[3.181, 7.006, 10.827], [7.166, 9.989, 12.794], [2.245, 6.961, 5.918], [9.739, 0.756, 5.132], [2.635, 2.565, 11.267], [7.062, 10.117, 10.151], [4.377, 3.445, 6.7], [8.325, 4.834, 6.48], [2.793, 5.748, 6.847], [3.972, 4.904, 6.067], [1.731, 2.239, 8.77], [9.006, 8.667, 5.459], [3.536, 0.068, 11.773], [10.233, 0.051, 14.871], [6.05, 4.673, 8.708], [7.903, 0.113, 11.483], [5.438, 9.182, 6.536], [8.047, 7.608, 6.256], [8.058, 1.578, 6.902], [2.781, 4.649, 9.857], [3.703, 8.982, 12.394], [2.16, 9.079, 7.669], [0.265, 2.458, 6.708], [9.608, 6.411, 8.491], [4.755, 3.789, 8.26], [7.052, 3.846, 9.726], [1.108, 8.298, 12.021], [0.59, 9.698, 11.333], [3.973, 8.956, 5.86], [8.706, 4.166, 11.841], [6.451, 1.424, 6.78], [7.821, 1.756, 11.356], [5.688, 9.986, 15.477], [10.213, 9.863, 7.339], [10.055, 4.922, 11.21], [0.385, 3.77, 10.416], [1.187, 9.284, 5.261], [5.31, 5.82, 9.611], [5.715, 4.727, 13.346], [9.506, 5.06, 7.593], [9.532, 6.006, 10.068], [2.629, 7.662, 12.222], [5.422, 9.258, 8.179], [1.712, 4.614, 7.318], [3.032, 2.526, 6.586], [6.487, 8.022, 6.13], [5.645, 2.652, 6.068], [3.654, 5.986, 9.662], [9.346, 2.083, 6.042], [3.34, 6.514, 8.159], [2.411, 8.58, 6.133], [6.914, 4.845, 7.327], [9.225, 9.117, 16.652], [8.411, 7.38, 7.865], [0.579, 9.537, 9.746], [9.539, 10.201, 11.643], [1.91, 3.284, 10.07], [0.404, 7.352, 8.262], [8.251, 6.157, 5.543], [1.647, 2.975, 7.341], [6.047, 0.08, 5.976], [0.142, 9.316, 15.861], [5.942, 1.275, 8.313], [7.442, 3.327, 11.212], [10.173, 9.781, 5.718], [5.691, 10.447, 9.29], [8.738, 3.546, 5.558], [4.439, 0.095, 10.376], [0.667, 8.96, 8.283], [6.223, 3.695, 12.215], [1.868, 0.182, 11.683], [4.068, 1.038, 12.949], [5.429, 7.048, 15.971], [2.037, 4.352, 22.336], [9.034, 4.346, 22.342], [0.285, 0.211, 22.044], [0.29, 6.936, 23.437], [7.271, 5.881, 19.6], [9.08, 4.68, 20.206], [7.288, 5.461, 22.057], [7.309, 0.548, 19.853], [7.288, 0.212, 22.051], [5.54, 5.792, 23.868], [0.27, 2.933, 21.853], [3.786, 1.683, 23.437], [8.908, 9.803, 20.199], [2.035, 0.543, 23.854], [5.447, 10.05, 20.292], [5.534, 2.98, 23.822], [2.188, 10.193, 20.203], [2.045, 8.236, 23.8], [3.804, 8.185, 21.849], [0.281, 1.684, 23.436], [2.757, 1.84, 15.214], [3.795, 6.938, 23.437], [5.536, 6.28, 13.036], [9.041, 8.233, 23.814], [8.788, 7.136, 20.022], [2.041, 5.796, 23.86], [2.029, 2.982, 23.803], [5.54, 9.598, 22.333], [0.094, 6.262, 19.995], [9.037, 0.538, 23.862], [3.79, 0.212, 22.042], [5.545, 8.234, 23.812], [5.29, 3.52, 18.461], [4.024, 6.358, 19.903], [5.54, 4.347, 22.345], [1.153, 10.082, 16.929], [3.917, 0.889, 19.833], [3.78, 10.345, 18.124], [7.517, 6.452, 15.756], [5.532, 0.538, 23.86], [9.143, 2.838, 16.472], [3.313, 7.726, 18.578], [7.284, 1.684, 23.444], [3.357, 2.744, 18.971], [9.036, 9.597, 22.335], [7.189, 9.819, 18.244], [9.043, 5.79, 23.866], [3.794, 2.933, 21.856], [2.073, 4.81, 16.212], [3.792, 5.46, 22.052], [8.84, 8.598, 18.577], [9.188, 5.407, 15.269], [5.497, 4.799, 20.226], [3.984, 5.192, 18.165], [9.028, 2.981, 23.82], [7.282, 2.931, 21.859], [2.038, 9.602, 22.329], [8.579, 1.91, 19.242], [0.287, 5.458, 22.051], [2.005, 4.246, 18.197], [0.743, 2.701, 18.071], [9.29, 3.459, 18.392], [2.076, 5.362, 20.09], [4.322, 4.007, 13.909], [5.746, 1.828, 19.348], [2.027, 9.215, 18.527], [7.259, 4.385, 18.228], [0.284, 8.183, 21.851], [7.293, 6.938, 23.444], [8.722, 3.443, 14.666], [7.294, 8.182, 21.854], [6.771, 4.725, 14.664], [5.063, 3.262, 16.54], [0.191, 3.05, 14.227], [7.39, 1.896, 14.589], [0.785, 5.984, 14.547], [2.723, 6.778, 13.562], [4.992, 1.589, 14.968], [5.556, 8.306, 13.808], [4.181, 5.203, 15.823], [7.726, 7.016, 17.718], [0.359, 5.489, 12.462], [7.613, 7.979, 14.611], [5.353, 8.754, 17.66], [0.714, 7.948, 15.34], [5.751, 7.243, 19.441], [7.941, 10.272, 14.896], [0.79, 1.755, 16.039], [0.166, 5.209, 18.314], [0.397, 8.008, 18.858], [2.391, 2.795, 13.307]]}, "structure_after_r2SCAN": {"cell_angstrom": [10.5, 10.5, 29.0], "elements": "O O O O O O Si Si Si O O O Si O Si Si Si Si O O O O O Si O O O Si O O Si O O O Si O O O Si O O Si O O O O O Si Si O Si O O O O O Si O O Si O Si O Si Si Si O O Si O O O O Hf Hf O Hf Hf O O Hf O O O Hf O O O O O O O Hf O Hf O O O O O Hf Hf O O O Hf Hf Hf O Hf O Hf O O O Hf O Hf O O O O O Hf O O O O O Hf O O Hf O Hf O O O Hf O O Hf Hf O O O O O Sm O Gd Gd Gd O O O Sm O O Sm Gd O O Sm", "tags": "11001100000011010001100001110101101101101100000100001011100001010101011112222112122221212122212121222122211211112112121221211112221211111111221211111111111111111111", "positions_angstrom": [[3.113, 7.06, 10.794], [7.094, 10.323, 12.744], [2.245, 6.961, 5.918], [9.739, 0.756, 5.132], [2.919, 2.317, 11.102], [7.005, 10.182, 10.143], [4.377, 3.445, 6.7], [8.325, 4.834, 6.48], [2.793, 5.748, 6.847], [3.972, 4.904, 6.067], [1.731, 2.239, 8.77], [9.006, 8.667, 5.459], [3.382, 0.501, 11.6], [10.223, 0.596, 14.564], [6.05, 4.673, 8.708], [7.867, 0.278, 11.41], [5.438, 9.182, 6.536], [8.047, 7.608, 6.256], [8.058, 1.578, 6.902], [2.85, 4.62, 9.969], [3.581, 9.24, 12.19], [2.16, 9.079, 7.669], [0.265, 2.458, 6.708], [9.608, 6.411, 8.491], [4.755, 3.789, 8.26], [7.17, 3.925, 9.635], [1.044, 8.402, 12.038], [0.51, 9.799, 11.318], [3.973, 8.956, 5.86], [8.806, 4.257, 11.828], [6.451, 1.424, 6.78], [7.822, 1.912, 11.243], [5.596, 10.487, 15.306], [10.213, 9.863, 7.339], [10.208, 4.904, 11.209], [0.614, 3.621, 10.694], [1.187, 9.284, 5.261], [5.303, 5.815, 9.621], [5.717, 5.199, 13.039], [9.506, 5.06, 7.593], [9.676, 5.912, 10.034], [2.639, 7.883, 12.144], [5.422, 9.258, 8.179], [1.712, 4.614, 7.318], [3.032, 2.526, 6.586], [6.487, 8.022, 6.13], [5.645, 2.652, 6.068], [3.656, 6.023, 9.68], [9.346, 2.083, 6.042], [3.34, 6.514, 8.159], [2.411, 8.58, 6.133], [6.914, 4.845, 7.327], [9.36, 9.578, 16.368], [8.411, 7.38, 7.865], [0.554, 9.52, 9.743], [9.453, 10.281, 11.562], [2.073, 3.181, 10.05], [0.404, 7.352, 8.262], [8.251, 6.157, 5.543], [1.647, 2.975, 7.341], [6.047, 0.08, 5.976], [0.228, 9.912, 15.547], [5.942, 1.275, 8.313], [7.504, 3.482, 11.15], [10.173, 9.781, 5.718], [5.634, 10.478, 9.273], [8.738, 3.546, 5.558], [4.357, 0.243, 10.249], [0.667, 8.96, 8.283], [6.286, 4.075, 12.018], [1.692, 0.362, 11.632], [4.115, 1.128, 12.896], [5.336, 7.538, 15.697], [1.971, 5.015, 21.919], [8.968, 5.008, 21.926], [0.219, 0.873, 21.628], [0.224, 7.598, 23.021], [7.205, 6.533, 19.261], [8.989, 5.328, 19.812], [7.222, 6.124, 21.641], [7.255, 1.216, 19.432], [7.222, 0.874, 21.635], [5.474, 6.454, 23.452], [0.204, 3.595, 21.437], [3.72, 2.345, 23.02], [8.846, 10.481, 19.813], [1.969, 1.205, 23.438], [5.413, 10.689, 19.854], [5.468, 3.643, 23.405], [2.132, 10.844, 19.83], [1.979, 8.898, 23.384], [3.738, 8.847, 21.432], [0.216, 2.346, 23.02], [2.622, 2.567, 14.827], [3.729, 7.6, 23.02], [5.553, 6.759, 12.744], [8.975, 8.895, 23.398], [8.748, 7.769, 19.678], [1.975, 6.458, 23.444], [1.963, 3.645, 23.387], [5.475, 10.26, 21.916], [0.037, 6.894, 19.612], [8.971, 1.2, 23.445], [3.724, 0.874, 21.626], [5.479, 8.896, 23.395], [5.214, 4.177, 18.037], [3.948, 6.934, 19.513], [5.474, 5.009, 21.928], [1.163, 10.742, 16.63], [3.862, 1.539, 19.427], [3.687, 11.002, 17.756], [7.353, 6.902, 15.605], [5.466, 1.2, 23.443], [8.972, 3.231, 16.236], [3.249, 8.342, 18.262], [7.218, 2.346, 23.028], [3.289, 3.363, 18.582], [8.97, 10.259, 21.918], [7.282, 10.561, 17.761], [8.977, 6.453, 23.449], [3.728, 3.596, 21.439], [1.893, 5.3, 15.907], [3.726, 6.122, 21.636], [8.827, 9.225, 18.257], [9.039, 5.836, 15.193], [5.441, 5.389, 19.825], [3.866, 5.806, 17.784], [8.962, 3.643, 23.403], [7.216, 3.593, 21.442], [1.973, 10.264, 21.912], [8.471, 2.649, 18.985], [0.221, 6.121, 21.635], [1.921, 4.833, 17.889], [0.615, 3.335, 17.818], [9.211, 4.106, 18.032], [1.994, 5.943, 19.743], [4.292, 4.483, 13.494], [5.677, 2.45, 18.863], [1.993, 9.839, 18.189], [7.171, 5.118, 17.771], [0.218, 8.846, 21.435], [7.227, 7.6, 23.027], [8.549, 3.908, 14.447], [7.228, 8.844, 21.437], [6.733, 5.206, 14.369], [4.946, 3.917, 16.152], [-0.023, 3.537, 14.006], [7.244, 2.397, 14.32], [0.572, 6.553, 14.429], [2.78, 7.013, 13.513], [4.873, 2.101, 14.682], [5.475, 8.871, 13.591], [3.953, 5.839, 15.307], [7.575, 7.733, 17.465], [0.594, 5.575, 12.35], [7.592, 8.429, 14.526], [5.328, 9.365, 17.379], [0.957, 8.598, 15.074], [5.669, 7.838, 19.211], [7.872, 10.778, 14.906], [0.698, 2.358, 15.781], [0.094, 5.853, 17.939], [0.371, 8.642, 18.553], [2.169, 3.53, 12.989]]}, "notes_on_the_results": {"known_limit": "Where our DFT code holds a lanthanide's 4f shell in the core, it uses pslibrary's PAW files with an added f projector. That projector was set by agreement with VASP, so a repeat in VASP isn't wholly independent. "}, "run_times": ["melt and quench of 2 cells with the learned potential PET-MAD, 64 runs (164 atoms): 3,923 to 6,856 s each on 4 vCPUs (AMD EPYC).", "r²SCAN relaxation in VASP, 127 runs (164 atoms): 1,276 to 7,498 s each on 16 vCPUs (AMD EPYC, Intel Xeon).", "HSE06 single point in VASP, 4 runs (164 atoms): 1,474 to 2,266 s each on 16 vCPUs (AMD EPYC)."]}